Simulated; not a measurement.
{"formula": "RbTl2In3Cl6", "space_group": "C2/m", "property": "band gap", "method": {"name": "HSE06, without phonons or spin–orbit coupling, but for the values that name the coupling", "program": "dft", "known_error": "In our tests on 150 semiconductors to which it gave 1 to 4 eV, HSE06 missed the measured gap by 0.3 eV on average, and was up to about 1 eV too narrow in ionic ones."}, "notes": ["The change that spin–orbit coupling makes to the gap is from HSE06 made self-consistent with it.", "In our tests on five halides of Tl or Pb, HSE06's gap with the coupling was 0.4 to 1.0 eV narrower than the measured one.", "Coordinates of k are in the reciprocal axes of the conventional cell."], "structure": {"cell": {"a": 7.823, "b": 13.512, "c": 7.797, "beta": 109.44}, "sites": [["Rb", "2a", 0, 0, 0], ["Tl", "4g", 0, 0.3326, 0], ["In", "2d", 0, 0.5, 0.5], ["In", "4h", 0, 0.1658, 0.5], ["Cl", "4i", 0.2578, 0, 0.7542], ["Cl", "8j", 0.2448, 0.3313, 0.7433]], "relaxed_in": "r²SCAN+rVV10", "starting_structure": "a calculated one from the Alexandria database"}, "values": {"band_gap_eV": 2.93, "gap_type": "direct", "valence_top_at": "zone-boundary point k = (0, 1, 0)", "conduction_bottom_at": "zone-boundary point k = (0, 1, 0)", "least_direct_gap_eV": 2.93, "band_gap_with_spin_orbit_eV": 2.82, "least_direct_gap_with_spin_orbit_eV": 2.82}, "ground_state": {"method": "r²SCAN+rVV10", "program": "dft", "energy_above_hull_meV_per_atom": 94, "band_gap_eV": 2.41, "band_gap_with_spin_orbit_eV": 2.3, "magnetic_order": "none"}, "run_times": {"this_property": ["HSE06 single point with band energies (12 atoms, 3×3×3 k-mesh, bands at 5 k-points): 21 s on 16 vCPUs (Intel Xeon).", "HSE06 single point (12 atoms, 12 k-points): 17 s on 16 vCPUs (Intel Xeon).", "HSE06+SOC single point (12 atoms, 12 k-points): 70 s on 16 vCPUs (Intel Xeon).", "Together these used 29 vCPU-minutes."]}}